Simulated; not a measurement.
{"formula": "La3YO6", "space_group": "Ia-3", "property": "point defect", "of": {"defect": "interstitial O"}, "method": {"name": "HSE06 supercell at one k-point, with the atoms relaxed from where r²SCAN left them after a search in PBEsol, and corrected for its size, with r²SCAN's changes of energy in a larger supercell of 160 atoms", "program": "VASP 6.6.1, with our DFT code for the band gap and the permittivities, and pydefect 0.10.1 for the correction", "known_error": "This sort of defect wasn't checked systematically, but donors' levels deeper than 0.1 eV were 0.3 eV from measured ones on average, and anion vacancies' 0.5 eV; those tests had no larger supercell and no relaxation in the hybrid."}, "notes": ["Only its likeliest places were calculated, so a lower one may have been missed. Only the nearest neighbours are listed, so longer bonds may be left out.", "The remaining notes are on the crystal's structure and ground state.", "The gap in r²SCAN is typically 20 to 30% too narrow, by our tests."], "caution": "Some of these results are doubtful; see the notes after them.", "values": {"host_band_gap_eV": 4.53, "stable_charges": [0, -2], "further_charges_may_be_stable": true, "transition_levels": [{"charges": "0/-2", "above_valence_band_eV": 1.58, "below_conduction_band_eV": 2.96}]}, "structure": {"cell": {"a": 11.192}, "sites": [["La", "24d", 0.2815, 0, 0.25], ["Y", "8a", 0, 0, 0], ["O", "48e", 0.0954, 0.1343, 0.6266]], "relaxed_in": "r²SCAN", "starting_structure": "an ordered model of a disordered alloy, made by putting other elements into a structure from the Materials Project or the Crystallography Open Database and relaxing it with the learned potential PET-OMat"}, "ground_state": {"method": "r²SCAN", "program": "our DFT code", "energy_above_hull_meV_per_atom": 23, "magnetic_order": "none"}, "notes_on_the_results": {"notes": ["Charges from 0 to −2 were calculated, in a supercell of 80 atoms whose images lie 11.2 Å apart. There, at one mean-value k-point, away from Γ, VASP relaxed 16 defect structures with PBEsol, and then, with r²SCAN, the best at each charge that the defect held. A relaxation stops, often at its first step in the second functional, once it is predicted to gain under 4 meV more in the first or 8 meV in the second, and that gain is counted. One that runs out of steps may have up to 50 meV left. The size correction (after Kumagai and Oba) uses a static permittivity of 16.4.", "VASP then relaxed the perfect cell and three of the defect's structures in HSE06, on the same lattice. The perfect cell's atoms moved by up to 0.01 Å, which gained 0.02 eV, and the defect's structures were given the same moves beforehand. The valence-band top is the perfect cell's highest level, moved by r²SCAN's step from its k-point to the true top. The gap of 4.53 eV is HSE06's by our DFT code on r²SCAN's structure, plus the 0.01 eV by which relaxing widened it at the cell's k-point.", "With r²SCAN, VASP also relaxed the states that are stable or nearly so in a larger supercell, of 160 atoms whose images lie 15.8 Å apart, and corrected them likewise. That changed their energies by −0.02 eV at 0, −0.06 eV at −1 and −0.10 eV at −2. HSE06 wasn't run in that cell, and its energies at those charges are given the same changes.", "As the Fermi level rises through the gap, the defect's charge goes from 0 to −2. (0/−2) lies 1.58 eV above the valence-band top and 2.96 eV below the conduction-band bottom. It takes more than one electron at once (negative U), and there the charge −1 lies 0.53 eV higher. No positive state was found to be stable in the gap.", "Counting from the valence-band top, the study from r²SCAN's energies, in HSE06's gap of 4.52 eV on r²SCAN's structure, has (0/−2) at 1.44 eV.", "At a charge of −2, it has 1 Y at 2.25 Å and 3 La at 2.37 Å. At a charge of 0, it has 1 O at 1.45 Å.", "The defect's own relaxation in HSE06 gained 0.05 eV at 0, 0.05 eV at −1 and 0.02 eV at −2.", "Much of the conduction-band bottom lies on La, whose 4f levels r²SCAN misplaces, so the defect's levels are less sure than usual. No run was made at a positive charge, since the search stops where PBEsol shows no level of the defect's own for more holes, so such a state isn't ruled out.", "HSE06 often makes so wide a gap too narrow, by a few tenths of an eV or, in the widest, by over 2 eV, so levels may lie further from one edge or both than is given, and one just inside the true gap may be missed.", "The remaining notes are on the crystal's structure and ground state.", "Another structure of this formula, one built by analogy in space group R-3, lies 20 meV per atom below the crystal."]}, "run_times": {"this_property": ["Our DFT code, r²SCAN single point (40 atoms, 3×3×3 k-mesh): 16 s on 4 vCPUs (AMD EPYC).", "Our DFT code, HSE06 single point with band energies (40 atoms, 2×2×2 k-mesh, bands at 1 k-point): 2.9 min on 16 vCPUs (AMD EPYC).", "Our DFT code, r²SCAN single point with band energies (40 atoms, 3×3×3 k-mesh, bands at 4 k-points): 8 s on 16 vCPUs (AMD EPYC).", "Our DFT code, r²SCAN DFPT Γ-point phonons, permittivity and Born charges with their ground state (40 atoms, 3×3×3 k-mesh, further k-points of its own for the field's response): 2.1 min on 16 vCPUs (AMD EPYC).", "pydefect, finite-size charge corrections, 13 runs: 2 to 7 s each on 4 vCPUs, summing to 43 s.", "Its runs, timed or not, include those on the perfect crystal, and the semilocal search for the defect's structures."]}}